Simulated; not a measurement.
{"formula": "HfNb(PO4)3", "space_group": "R3c", "property": "infrared spectrum", "method": {"name": "r²SCAN, from the harmonic vibrations at Γ and the Born charges", "program": "dft", "known_error": "In our tests of r²SCAN on 200 measured infrared and Raman lines of 41 crystals, half of the frequencies were within 1.6% and nine in ten within 7%, soft ones worst, but no intensity was compared with a measurement."}, "notes": ["By symmetry, the optical modes are 16A1 + 33E, seen in both Raman and infrared spectra; and 17A2, seen in neither.", "Only a few kinds of bond are examined in naming a mode's motion, so it may also stretch others.", "The lines are at their harmonic, transverse frequencies. Stability away from Γ wasn't calculated. Intensities are areas, averaged over directions and for a mole of the formula as it's written. A relative one has the largest as 100, and is null where symmetry forbids the line. Brackets give the direction of the field that is absorbed. Only the main shares of the kinetic energy are given.", "The values leave out spin–orbit coupling.", "The remaining notes are on the crystal's structure and ground state.", "In a wide-gap oxide of Ti, V, Nb, Ta, Mo or W, the gap in r²SCAN is typically 0 to 15% below the measured edge of absorption, by our tests."], "structure": {"cell": {"a": 8.781, "c": 22.522}, "sites": [["Hf", "6a", 0, 0, -0.0016], ["Nb", "6a", 0, 0, 0.2155], ["P", "18b", 0.0564, 0.3813, 0.2745], ["O", "18b", 0.0231, 0.1967, 0.5534], ["O", "18b", 0.0439, 0.2003, 0.2647], ["O", "18b", 0.1453, 0.4602, 0.6179], ["O", "18b", 0.1739, 0.4665, 0.3295]], "relaxed_in": "r²SCAN", "starting_structure": "a calculated one from the Materials Project"}, "values": {"infrared_active_lines": 49, "strongest_line_cm-1": 907, "its_intensity_km_per_mol": 6333, "total_intensity_km_per_mol": 25335, "highest_polar_longitudinal_frequency_cm-1": 1269, "lines": [{"frequency_cm-1": 46, "symmetry": "E (⊥ c)", "relative_intensity": 0, "raman_active": true, "kinetic_energy": "O 87%", "motion": "turns PO₄ groups"}, {"frequency_cm-1": 56, "symmetry": "A2", "relative_intensity": null, "raman_active": false, "kinetic_energy": "O 95%", "motion": "turns PO₄ groups"}, {"frequency_cm-1": 106, "symmetry": "A1 (∥ c)", "relative_intensity": 0, "raman_active": true, "kinetic_energy": "O 43%, Hf 30%, Nb 23%"}, {"frequency_cm-1": 108, "symmetry": "E (⊥ c)", "relative_intensity": 0, "raman_active": true, "kinetic_energy": "O 86%", "motion": "turns PO₄ groups"}, {"frequency_cm-1": 123, "symmetry": "E (⊥ c)", "relative_intensity": 0, "raman_active": true, "kinetic_energy": "O 54%, Hf 22%, Nb 16%"}, {"frequency_cm-1": 124, "symmetry": "E (⊥ c)", "relative_intensity": 0, "raman_active": true, "kinetic_energy": "O 46%, Hf 40%"}, {"frequency_cm-1": 128, "symmetry": "A2", "relative_intensity": null, "raman_active": false, "kinetic_energy": "Hf 54%, O 20%, P 17%"}, {"frequency_cm-1": 136, "symmetry": "A1 (∥ c)", "relative_intensity": 0, "raman_active": true, "kinetic_energy": "O 71%, P 17%"}, {"frequency_cm-1": 144, "symmetry": "E (⊥ c)", "relative_intensity": 0, "raman_active": true, "kinetic_energy": "O 52%, Hf 24%, P 22%", "motion": "shifts PO₄ groups"}, {"frequency_cm-1": 162, "symmetry": "A2", "relative_intensity": null, "raman_active": false, "kinetic_energy": "O 78%", "motion": "turns PO₄ groups"}, {"frequency_cm-1": 163, "symmetry": "E (⊥ c)", "relative_intensity": 1, "raman_active": true, "kinetic_energy": "O 43%, Nb 29%, P 20%"}, {"frequency_cm-1": 164, "symmetry": "A1 (∥ c)", "relative_intensity": 0, "raman_active": true, "kinetic_energy": "O 81%, P 16%"}, {"frequency_cm-1": 172, "symmetry": "A1 (∥ c)", "relative_intensity": 0, "raman_active": true, "kinetic_energy": "O 81%", "motion": "turns PO₄ groups"}, {"frequency_cm-1": 194, "symmetry": "E (⊥ c)", "relative_intensity": 0, "raman_active": true, "kinetic_energy": "O 79%", "motion": "turns PO₄ groups"}, {"frequency_cm-1": 196, "symmetry": "A2", "relative_intensity": null, "raman_active": false, "kinetic_energy": "O 77%"}, {"frequency_cm-1": 213, "symmetry": "E (⊥ c)", "relative_intensity": 0, "raman_active": true, "kinetic_energy": "O 87%", "motion": "turns PO₄ groups"}, {"frequency_cm-1": 224, "symmetry": "E (⊥ c)", "relative_intensity": 6, "raman_active": true, "kinetic_energy": "O 65%, Hf 25%"}, {"frequency_cm-1": 225, "symmetry": "A2", "relative_intensity": null, "raman_active": false, "kinetic_energy": "O 69%, Hf 20%"}, {"frequency_cm-1": 247, "symmetry": "A1 (∥ c)", "relative_intensity": 11, "raman_active": true, "kinetic_energy": "O 67%, Nb 16%"}, {"frequency_cm-1": 247, "symmetry": "E (⊥ c)", "relative_intensity": 7, "raman_active": true, "kinetic_energy": "O 85%", "motion": "turns PO₄ groups"}, {"frequency_cm-1": 271, "symmetry": "A2", "relative_intensity": null, "raman_active": false, "kinetic_energy": "O 49%, Nb 46%"}, {"frequency_cm-1": 274, "symmetry": "E (⊥ c)", "relative_intensity": 6, "raman_active": true, "kinetic_energy": "O 54%, Nb 38%"}, {"frequency_cm-1": 291, "symmetry": "E (⊥ c)", "relative_intensity": 5, "raman_active": true, "kinetic_energy": "O 85%", "motion": "shifts PO₄ groups"}, {"frequency_cm-1": 297, "symmetry": "A1 (∥ c)", "relative_intensity": 0, "raman_active": true, "kinetic_energy": "O 82%"}, {"frequency_cm-1": 306, "symmetry": "E (⊥ c)", "relative_intensity": 0, "raman_active": true, "kinetic_energy": "O 90%"}, {"frequency_cm-1": 308, "symmetry": "A2", "relative_intensity": null, "raman_active": false, "kinetic_energy": "O 76%", "motion": "shifts PO₄ groups"}, {"frequency_cm-1": 309, "symmetry": "E (⊥ c)", "relative_intensity": 41, "raman_active": true, "kinetic_energy": "O 63%, Nb 28%"}, {"frequency_cm-1": 311, "symmetry": "A1 (∥ c)", "relative_intensity": 21, "raman_active": true, "kinetic_energy": "O 86%"}, {"frequency_cm-1": 344, "symmetry": "E (⊥ c)", "relative_intensity": 7, "raman_active": true, "kinetic_energy": "O 82%", "motion": "shifts PO₄ groups"}, {"frequency_cm-1": 371, "symmetry": "A2", "relative_intensity": null, "raman_active": false, "kinetic_energy": "O 86%", "motion": "shifts PO₄ groups"}, {"frequency_cm-1": 374, "symmetry": "E (⊥ c)", "relative_intensity": 0, "raman_active": true, "kinetic_energy": "O 98%", "motion": "bends PO₄ groups"}, {"frequency_cm-1": 407, "symmetry": "E (⊥ c)", "relative_intensity": 0, "raman_active": true, "kinetic_energy": "O 98%", "motion": "bends PO₄ groups"}, {"frequency_cm-1": 412, "symmetry": "A1 (∥ c)", "relative_intensity": 0, "raman_active": true, "kinetic_energy": "O 96%", "motion": "bends PO₄ groups"}, {"frequency_cm-1": 414, "symmetry": "E (⊥ c)", "relative_intensity": 0, "raman_active": true, "kinetic_energy": "O 92%", "motion": "bends PO₄ groups"}, {"frequency_cm-1": 432, "symmetry": "E (⊥ c)", "relative_intensity": 0, "raman_active": true, "kinetic_energy": "O 97%", "motion": "bends PO₄ groups"}, {"frequency_cm-1": 433, "symmetry": "A1 (∥ c)", "relative_intensity": 0, "raman_active": true, "kinetic_energy": "O 98%", "motion": "bends PO₄ groups"}, {"frequency_cm-1": 434, "symmetry": "A2", "relative_intensity": null, "raman_active": false, "kinetic_energy": "O 88%", "motion": "bends PO₄ groups"}, {"frequency_cm-1": 442, "symmetry": "A2", "relative_intensity": null, "raman_active": false, "kinetic_energy": "O 92%", "motion": "bends PO₄ groups"}, {"frequency_cm-1": 550, "symmetry": "E (⊥ c)", "relative_intensity": 0, "raman_active": true, "kinetic_energy": "O 53%, P 45%", "motion": "bends PO₄ groups"}, {"frequency_cm-1": 553, "symmetry": "A1 (∥ c)", "relative_intensity": 0, "raman_active": true, "kinetic_energy": "O 53%, P 42%", "motion": "bends PO₄ groups"}, {"frequency_cm-1": 562, "symmetry": "E (⊥ c)", "relative_intensity": 0, "raman_active": true, "kinetic_energy": "P 50%, O 49%", "motion": "bends PO₄ groups"}, {"frequency_cm-1": 569, "symmetry": "A2", "relative_intensity": null, "raman_active": false, "kinetic_energy": "O 56%, P 44%", "motion": "bends PO₄ groups"}, {"frequency_cm-1": 570, "symmetry": "E (⊥ c)", "relative_intensity": 0, "raman_active": true, "kinetic_energy": "O 58%, P 39%", "motion": "bends PO₄ groups"}, {"frequency_cm-1": 588, "symmetry": "A2", "relative_intensity": null, "raman_active": false, "kinetic_energy": "O 54%, P 46%", "motion": "bends PO₄ groups"}, {"frequency_cm-1": 598, "symmetry": "E (⊥ c)", "relative_intensity": 0, "raman_active": true, "kinetic_energy": "O 53%, P 36%", "motion": "bends PO₄ groups"}, {"frequency_cm-1": 601, "symmetry": "A1 (∥ c)", "relative_intensity": 0, "raman_active": true, "kinetic_energy": "O 54%, P 35%", "motion": "bends PO₄ groups"}, {"frequency_cm-1": 628, "symmetry": "A1 (∥ c)", "relative_intensity": 4, "raman_active": true, "kinetic_energy": "O 58%, P 41%", "motion": "bends PO₄ groups"}, {"frequency_cm-1": 628, "symmetry": "E (⊥ c)", "relative_intensity": 0, "raman_active": true, "kinetic_energy": "O 62%, P 36%", "motion": "bends PO₄ groups"}, {"frequency_cm-1": 651, "symmetry": "E (⊥ c)", "relative_intensity": 0, "raman_active": true, "kinetic_energy": "O 64%, P 30%", "motion": "bends PO₄ groups"}, {"frequency_cm-1": 654, "symmetry": "A2", "relative_intensity": null, "raman_active": false, "kinetic_energy": "O 66%, P 28%", "motion": "bends PO₄ groups"}, {"frequency_cm-1": 907, "symmetry": "E (⊥ c)", "relative_intensity": 100, "raman_active": true, "kinetic_energy": "O 62%, P 37%", "motion": "stretches P–O antisymmetrically"}, {"frequency_cm-1": 920, "symmetry": "A1 (∥ c)", "relative_intensity": 50, "raman_active": true, "kinetic_energy": "O 63%, P 36%", "motion": "stretches P–O antisymmetrically"}, {"frequency_cm-1": 924, "symmetry": "E (⊥ c)", "relative_intensity": 0, "raman_active": true, "kinetic_energy": "O 71%, P 29%", "motion": "stretches P–O antisymmetrically"}, {"frequency_cm-1": 982, "symmetry": "E (⊥ c)", "relative_intensity": 25, "raman_active": true, "kinetic_energy": "O 73%, P 27%", "motion": "stretches P–O antisymmetrically"}, {"frequency_cm-1": 995, "symmetry": "A2", "relative_intensity": null, "raman_active": false, "kinetic_energy": "O 71%, P 29%", "motion": "stretches P–O antisymmetrically"}, {"frequency_cm-1": 1008, "symmetry": "E (⊥ c)", "relative_intensity": 9, "raman_active": true, "kinetic_energy": "O 70%, P 29%", "motion": "stretches P–O antisymmetrically"}, {"frequency_cm-1": 1093, "symmetry": "E (⊥ c)", "relative_intensity": 0, "raman_active": true, "kinetic_energy": "O 84%, P 16%", "motion": "stretches P–O"}, {"frequency_cm-1": 1100, "symmetry": "E (⊥ c)", "relative_intensity": 53, "raman_active": true, "kinetic_energy": "O 74%, P 26%", "motion": "stretches P–O"}, {"frequency_cm-1": 1104, "symmetry": "A1 (∥ c)", "relative_intensity": 19, "raman_active": true, "kinetic_energy": "O 76%, P 24%", "motion": "stretches P–O"}, {"frequency_cm-1": 1107, "symmetry": "A2", "relative_intensity": null, "raman_active": false, "kinetic_energy": "O 90%", "motion": "stretches P–O"}, {"frequency_cm-1": 1110, "symmetry": "A1 (∥ c)", "relative_intensity": 12, "raman_active": true, "kinetic_energy": "O 82%, P 18%", "motion": "stretches P–O"}, {"frequency_cm-1": 1119, "symmetry": "E (⊥ c)", "relative_intensity": 5, "raman_active": true, "kinetic_energy": "O 71%, P 29%", "motion": "stretches P–O antisymmetrically"}, {"frequency_cm-1": 1128, "symmetry": "E (⊥ c)", "relative_intensity": 8, "raman_active": true, "kinetic_energy": "O 77%, P 23%", "motion": "stretches P–O"}, {"frequency_cm-1": 1193, "symmetry": "A2", "relative_intensity": null, "raman_active": false, "kinetic_energy": "O 70%, P 30%", "motion": "stretches P–O antisymmetrically"}, {"frequency_cm-1": 1234, "symmetry": "A1 (∥ c)", "relative_intensity": 6, "raman_active": true, "kinetic_energy": "O 73%, P 27%", "motion": "stretches P–O antisymmetrically"}, {"frequency_cm-1": 1295, "symmetry": "A2", "relative_intensity": null, "raman_active": false, "kinetic_energy": "O 66%, P 34%", "motion": "stretches P–O antisymmetrically"}]}, "ground_state": {"method": "r²SCAN", "program": "dft", "energy_above_hull_meV_per_atom": 0, "magnetic_order": "none"}, "notes_on_the_results": {"notes": ["The Born charges, as means over directions and each element's atoms, are 5.62 for Hf, 7.00 for Nb, 4.69 for P and −2.22 for O. A line's dipole needn't follow from the mean Born charges, since their principal values run from 3.42 to 6.04 for P and from −5.31 to −0.96 for O."]}, "run_times": {"this_property": ["r²SCAN DFPT Γ-point phonons, permittivity and Born charges with their ground state (34 atoms, 25 k-points, further k-points of its own for the field's response): 3.0 min on 16 vCPUs (Intel Xeon)."]}}